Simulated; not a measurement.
{"property": "capture of carriers at a defect's level", "host": "β-Si₃N₄", "formula": "Si3N4", "space_group": "P6_3/m", "defect": "C on a site of Si next to P on a site of Si", "symbol": "C_Si–P_Si", "level": "(+1/0)", "method": "Every value is calculated by DFT, and not measured, in our plane-wave PAW DFT code. Each is under its method's name: the screened hybrid HSE06; DD-r²SCAN, which is r²SCAN with a share of 1/ε∞ = 0.248 of unscreened exact exchange; the middle-range hybrid HISS; or plain r²SCAN, whose gap is too narrow. The cell has 168 sites, on r²SCAN's lattice, with one mean-value k-point and smooth cutoffs centred on 480 eV (HSE06 and HISS) and 510 eV (DD-r²SCAN and r²SCAN). Each charge's start came from a search of many sites, shapes and spins in r²SCAN and HSE06, on an earlier build. HSE06 relaxed those starts. To find two states that a downhill path joins, one charge's structure is then given the other charge and relaxed. Each method relaxed both states at those spins, and followed each along the line through the minima, with closed shells kept unpolarised. Lower electronic states were searched for at both minima's structures, and not at the other points. The points take a looser SCF tolerance than the default, which moved a test's energy by under 0.2 meV. Where the carrier leaves its orbital on the defect, the difference of the two curves is extended as a straight line. Levels have Kumagai and Oba's correction (Phys. Rev. B 89, 195205), and count from that method's own band edges. The ions beyond the cell are added, as a second vibration that a point charge displaces, to the relaxation energies, Huang–Rhys factors, light, barriers and cross-sections. Cross-sections follow Alkauskas, Yan and Van de Walle (Phys. Rev. B 90, 075202), on each method's anharmonic curves. All take HSE06's electron–phonon coupling with the bands within 26 meV of the edge, uncorrected for the cell's charge, and a point charge's Sommerfeld factor at HSE06's harmonic mean mass. That analysis is by our own code. There is no spin–orbit coupling, dispersion term, vibrational entropy or narrowing of the gap by vibrations.", "lab_check": {"result": "This kind missed most of the marks that were set before it was compared with measurements. Only its levels passed. The figures are HSE06's, mostly for Si, Ge and GaN, and no gate oxide or silicon nitride was checked.", "levels": "Passed in HSE06 and DD-r²SCAN, and missed in the other two. 55 of 57 were found, and missed by 0.13 eV on average (10% of the gap), and by up to 0.67. DD-r²SCAN's missed by 0.13, HISS's by 0.18 and r²SCAN's by 0.28. Differences within a host missed by 0.14 eV, which is 90% of their mean size, though those over 0.2 eV had the right sign in 93% of pairs. The only three in oxides (Ga₂O₃ and ZnO) were all about 0.4 eV too shallow (34 to 71% of their depth). HSE06's gaps of GaN and AlN are 8% too narrow, and the other hybrids' 5 to 16% too wide. Oxides' gaps may be further off.", "relaxation_energies": "Missed. 20 were too large by 0.17 eV on average (53% of the measured mean), as an offset and not a factor, and the other hybrids' were larger still. In GaN about 0.07 eV of that comes from how the measured ones are defined. Changes within a host were good to 28%, and those over 0.1 eV had the right sign in 96% of pairs. Ten phonon energies were 37% too low, largely as they leave out the ions beyond the cell.", "light": "Missed. All 16 energies were too low, by 0.45 eV on average (17%; DD-r²SCAN's missed by 12% and HISS's by 11%) and by up to 1.3 in ZnO, though changes over 0.2 eV within a host all had the right sign. Ten widths in GaN were within 11% on average, but their order was unreliable.", "cross_sections": "Missed badly. 30 of 44 got a value. The 16 that release under three times their relaxation energy were off by a median factor of 10, and by up to 10⁵. The other 14 were off by a median factor of about 6,000, and by up to 10¹⁰ or more, nearly all too low, as were all 7 at attractive centres.", "barriers": "Missed. The cross-sections' own had a value for only 11, which missed by 0.02 eV on average, or as much as their size. Of the 16 classical barriers on the curves, 8 were under 0.1 eV, and the rest were 0.12 to 2.3 eV. So a high barrier or a small cross-section here doesn't show that the real capture is slow."}, "known_error": "A random sample, of 69 levels of 25 defects, was repeated in HSE06 in a cell about twice as large, at one k-point. In gaps over 2 eV the levels moved by 0.3% of the gap on average, the relaxation energies by 1.5% of their mean and the barriers by 5% of theirs. In narrower gaps those were 1.3%, 7% and 27%, the last mostly in a few cases. Cross-sections typically moved under twofold, but at worst by over 10⁵ (in Ge). By the later, fuller set of those repeats, about one in nine distances between the minima, and one in seven Huang–Rhys factors, moved by 10% or more. Searching 26 crossings in all coordinates changed their barriers by about 20% of their mean, and lowered 5 by over 0.1 eV. In a small cell, VASP's HSE06 repeated 172 sums of the two relaxation energies to 0.3% of their mean in the wider gaps, and to 0.5% in the narrower. In one more it ended in another electronic state, and was 55% higher. A barrier that rests on an extended curve is rough. Searching 61 defects again, with three times the random moves, found a lower state at 7 of their 183 stable charges (4%).", "definitions": "Q is the mass-weighted distance along the straight line from the higher charge's minimum (x = 0) to the lower's (x = 1). A charge's relaxation energy is its energy at the other's structure above its own minimum. Its phonon energy is from the cell's curvature along Q about that minimum, and its Huang–Rhys factor counts the phonons in its relaxation. A barrier on the curves is the least classical energy at which the two states meet, with the carrier at its band's edge. Tunnelling or a crossing off the line can make a real activation energy far lower, and a repulsive centre's field adds to it. Marcus's is (released − λ)²/4λ, for the mean relaxation energy λ, where the two are within twofold. A capture is inverted if it releases more than the final charge's relaxation energy. Light's energies are vertical ones, between the level and that band's edge. They're given where they lie in the gap and both charges keep the carrier on the defect, and don't show that it glows. A width is at half height, for a Gaussian. It takes one vibration along the line for all those in the cell, and so is narrower than they would give wherever soft and stiff ones both take part. A cross-section is for direct capture by many phonons alone, into one final structure, and is the coefficient over √(3kT/m), with the density-of-states mass. It leaves out capture through excited or hydrogen-like states, other vibrations, Auger capture and light, so a real one can be far larger. The carrier is taken to be in its band, though many oxides trap holes by themselves. A host's atom between the sites, with an empty site beside it, has sometimes just swung aside by about 1 Å, with its bonds whole. A small v is a vacancy.", "notes_with_values_in_HSE06_unless_they_name_another_method": ["Some of these results are doubtful; see the notes after them."], "band_gap_eV": {"HSE06": 5.77, "DD-r²SCAN": 6.95, "HISS": 6.62, "r²SCAN": 4.99}, "level_above_valence_band_eV": {"HSE06": 3.36, "DD-r²SCAN": 3.79, "HISS": 3.79, "r²SCAN": 2.69}, "distance_between_the_minima_u½Å": {"HSE06": 0.95, "DD-r²SCAN": 0.97, "HISS": 0.92, "r²SCAN": 0.99}, "longest_move_of_an_atom_Å": {"HSE06": 0.18, "DD-r²SCAN": 0.18, "HISS": 0.16, "r²SCAN": 0.2}, "part_of_each_relaxation_energy_from_ions_beyond_the_cell_eV": 0.21, "states": [{"charge": 1, "net_spin_μB": 0, "structure_in_HSE06": "One C lies 0.66 Å from a 4-fold site of Si, with 3 N at 1.37 to 1.40 Å. Those two atoms are 3.55 Å apart.", "relaxation_energy_eV": {"HSE06": 1.09, "DD-r²SCAN": 1.21, "HISS": 1.17, "r²SCAN": 1.1}, "phonon_energy_meV": {"HSE06": 90, "DD-r²SCAN": 94, "HISS": 97, "r²SCAN": 87}, "Huang_Rhys_factor": {"HSE06": 11.0, "DD-r²SCAN": 12.0, "HISS": 12.0, "r²SCAN": 12.0}}, {"charge": 0, "net_spin_μB": 1, "structure_in_HSE06": "One C lies 0.84 Å from a 4-fold site of Si, with 3 N at 1.43 to 1.46 Å. Those two atoms are 3.71 Å apart.", "relaxation_energy_eV": {"HSE06": 0.77, "DD-r²SCAN": 0.85, "HISS": 0.86, "r²SCAN": 0.75}, "phonon_energy_meV": {"HSE06": 77, "DD-r²SCAN": 81, "HISS": 84, "r²SCAN": 74}, "Huang_Rhys_factor": {"HSE06": 8.9, "DD-r²SCAN": 9.5, "HISS": 9.3, "r²SCAN": 8.9}}], "electron_capture": {"reaction": "C_Si–P_Si(+1) + e⁻ → C_Si–P_Si(0)", "centre": "attractive", "energy_released_eV": {"HSE06": 2.41, "DD-r²SCAN": 3.16, "HISS": 2.84, "r²SCAN": 2.29}, "barrier_on_the_curves_eV": {"DD-r²SCAN": "not found, as the level stops moving"}, "Marcus's_barrier_eV": {"HSE06": 0.59, "DD-r²SCAN": 1.09, "HISS": 0.81, "r²SCAN": 0.51}, "emitted_light_eV": {"HSE06": 1.64, "DD-r²SCAN": 2.31, "HISS": 1.98, "r²SCAN": 1.54}, "its_width_at_0_K_eV": {"HSE06": 0.56, "DD-r²SCAN": 0.58, "HISS": 0.61, "r²SCAN": 0.54}, "absorbed_light_that_frees_the_carrier_eV": {"HSE06": 3.49, "DD-r²SCAN": 4.37, "HISS": 4.01, "r²SCAN": 3.39}, "doubts_on_the_cross_section": "In HSE06 the capture releases over three times its relaxation energy, where one vibration gives far too little, and other routes usually take over. An attractive centre often captures much faster through its hydrogen-like states.", "direct_multiphonon_cross_section_at_300_K_cm²": {"HSE06": 4.5e-20, "HISS": 1.3e-21, "r²SCAN": 1.1e-19}, "its_range_among_the_hybrids_in_decades": 1.5, "in_HSE06": {"coupling_eV_per_u½Å": 0.042, "coupling_taken_at": "C_Si–P_Si(0)", "Sommerfeld_factor_at_300_K": 14.0, "coefficient_at_300_K_cm³_per_s": 6.2e-13, "cross_section_cm²": {"150 K": 7.6e-20, "450 K": 4.8e-20}, "its_activation_energy_near_300_K_eV": -0.01}}, "hole_capture": {"reaction": "C_Si–P_Si(0) + h⁺ → C_Si–P_Si(+1)", "centre": "neutral", "energy_released_eV": {"HSE06": 3.36, "DD-r²SCAN": 3.79, "HISS": 3.79, "r²SCAN": 2.69}, "Marcus's_barrier_eV": {"HSE06": 1.6, "DD-r²SCAN": 1.84, "HISS": 1.89, "r²SCAN": 0.85}, "emitted_light_eV": {"HSE06": 2.27, "DD-r²SCAN": 2.58, "HISS": 2.61, "r²SCAN": 1.59}, "its_width_at_0_K_eV": {"HSE06": 0.82, "DD-r²SCAN": 0.87, "HISS": 0.86, "r²SCAN": 0.81}, "absorbed_light_that_frees_the_carrier_eV": {"HSE06": 4.13, "DD-r²SCAN": 4.64, "HISS": 4.65, "r²SCAN": 3.44}, "doubts_on_the_cross_section": "In HSE06 the capture releases over three times its relaxation energy, where one vibration gives far too little, and other routes usually take over.", "direct_multiphonon_cross_section_at_300_K_cm²": {"HSE06": 8.2e-23, "DD-r²SCAN": 1e-23, "HISS": 7.8e-24, "r²SCAN": 2.7e-20}, "its_range_among_the_hybrids_in_decades": 1.0, "in_HSE06": {"coupling_eV_per_u½Å": 0.0042, "coupling_taken_at": "C_Si–P_Si(+1)", "Sommerfeld_factor_at_300_K": 1.0, "coefficient_at_300_K_cm³_per_s": 9.5e-16, "cross_section_cm²": {"150 K": 6.6e-23, "450 K": 2e-22}, "its_activation_energy_near_300_K_eV": 0.03}}, "agreement_between_methods": {"the_level_lies": {"in the gap's upper half": "HSE06, DD-r²SCAN, HISS and r²SCAN"}, "the_lower_barrier_on_the_curves_is": {"the hole's": "HSE06, HISS and r²SCAN"}, "the_electron's_capture_is": {"inverted": "HSE06, DD-r²SCAN, HISS and r²SCAN"}, "the_hole's_capture_is": {"inverted": "HSE06, DD-r²SCAN, HISS and r²SCAN"}, "range_of_λ_among_the_hybrids_as_percent_of_its_mean": 11}, "atoms_in_HSE06": {"orbital_that_takes_the_carrier": "By Löwdin's projections at x = 0.5 and one k-point, which can make like atoms differ, it has 52% on C1 (mostly p), 10% on N1 (mostly p), 7% on N2 (mostly p) and 7% on N3 (mostly p), and 1% on the half of the atoms that is furthest from the defect.", "bonds_and_near_distances_that_change_most_Å_from_+1_to_0": ["Si2–N2 1.842 → 1.780", "N3–Si3 1.842 → 1.780", "N2–C1 1.399 → 1.461", "N3–C1 1.399 → 1.461", "N1–C1 1.371 → 1.432", "Si1–N1 1.813 → 1.759"], "columns": "atom | place at x = 0, in Å from the defect's middle | move to x = 1, in Å | moments at x = 0 and 1, in μB | Bader charges likewise", "nearest_atoms": ["C1 | -0.92 1.52 0.00 | -0.15 0.10 0.00 | 0.00 0.52 | 1.45 1.05", "P1 | 0.92 -1.52 0.00 | 0.00 0.00 0.00 | 0.00 0.00 | 3.60 3.59", "N1 | -1.72 0.41 0.00 | 0.00 -0.06 0.00 | 0.00 0.09 | -1.85 -1.93", "N2 | -0.57 2.11 -1.22 | 0.01 0.03 -0.05 | 0.00 0.07 | -1.81 -1.91", "N3 | -0.58 2.11 1.22 | 0.01 0.03 0.05 | 0.00 0.07 | -1.81 -1.91", "N5 | 2.38 -2.35 -0.01 | 0.00 -0.01 0.00 | 0.00 0.00 | -2.33 -2.33", "N6 | 0.08 -2.03 -1.37 | 0.01 -0.02 0.00 | 0.00 0.00 | -2.32 -2.32", "N7 | 0.08 -2.03 1.37 | 0.01 -0.02 0.00 | 0.00 0.00 | -2.32 -2.32", "Si1 | -2.55 -0.27 -1.46 | 0.01 0.01 0.03 | 0.00 0.02 | 3.18 3.18", "Si2 | -0.36 1.20 -2.80 | 0.01 0.01 0.03 | 0.00 0.03 | 3.17 3.17", "Si3 | -0.36 1.20 2.81 | 0.01 0.01 -0.03 | 0.00 0.03 | 3.17 3.17"]}, "curves_in_HSE06": {"columns": "x | Q in u½Å | the cell's energy in eV above its own minimum, of C_Si–P_Si(+1) | of C_Si–P_Si(0). Brackets mark a point that the curve leaves out, as one charge's electrons are changing their state there or before it, and a dash one that wasn't obtained.", "points": ["-1.80 | -1.70 | 2.581 | 4.107", "-1.30 | -1.23 | 1.387 | 2.781", "-0.84 | -0.79 | 0.592 | 1.795", "-0.40 | -0.38 | 0.137 | 1.061", "0.00 | 0.00 | 0.000 | 0.560", "0.25 | 0.24 | 0.055 | 0.323", "0.50 | 0.47 | 0.220 | 0.148", "0.75 | 0.71 | 0.495 | 0.038", "1.00 | 0.95 | 0.880 | 0.000", "1.48 | 1.40 | 1.917 | 0.156", "1.93 | 1.83 | 3.214 | 0.615", "2.87 | 2.72 | (6.553) | 2.594"]}, "host_crystal": {"primitive_cell_Å": ["0.0000 0.0000 -2.9061", "3.8027 -6.5865 0.0000", "-7.6055 0.0000 0.0000"], "supercell_matrix": [[0, 2, 1], [0, 1, -1], [-4, -1, 0]], "nearest_image_Å": 13.2, "means_over_directions_in_r²SCAN": {"optical_permittivity": 4.02, "static_permittivity": 7.75, "mean_longitudinal_optical_phonon_meV": 130}, "masses_of_one_band_and_valley_in_HSE06": {"electron": {"density_of_states": 0.71, "harmonic_mean": 0.47}, "hole": {"density_of_states": 1.0, "harmonic_mean": 0.96}}}, "notes_on_the_results": {"notes_with_values_in_HSE06_unless_they_name_another_method": ["This C_Si–P_Si(0) lies 0.30 eV above the lowest that was found at that charge, and so is metastable. The level between the two charges' lowest states is at 3.06 eV from the valence band's edge.", "In DD-r²SCAN the level stops moving along the line before it reaches the conduction band. An excited state, which an extended curve may follow, or other motions could still take it there, so this doesn't show that electrons are captured slowly."]}, "run_times": ["HSE06 relaxation and search for lower electronic states in our DFT code, 4 runs (168 atoms): 16 to 32 s each on one H100.", "HSE06 in our DFT code: both charges' relaxations, the points of both curves, and the searches for lower electronic states (168 atoms): 128 s on one H100.", "HSE06 relaxation of the perfect supercell, and band edges in the primitive cell, in our DFT code (168 atoms): 27 s on one H200.", "HSE06 electron–phonon couplings with the band edges in our DFT code (168 atoms): 100 s on one H100.", "DD-r²SCAN in our DFT code: both charges' relaxations, the points of both curves, and the searches for lower electronic states (168 atoms): 177 s on one H100.", "DD-r²SCAN relaxation of the perfect supercell, and band edges in the primitive cell, in our DFT code (168 atoms): 17 s on one H200.", "HISS in our DFT code: both charges' relaxations, the points of both curves, and the searches for lower electronic states (168 atoms): 172 s on one H100.", "HISS relaxation of the perfect supercell, and band edges in the primitive cell, in our DFT code (168 atoms): 37 s on one H200.", "r²SCAN in our DFT code: both charges' relaxations, the points of both curves, and the searches for lower electronic states (168 atoms): 504 s on 32 vCPUs (Intel Xeon 6975P-C).", "r²SCAN relaxation of the perfect supercell, and band edges in the primitive cell, in our DFT code (168 atoms): 12 s on 32 vCPUs (AMD EPYC)."]}